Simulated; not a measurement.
{"formula": "Ga2SbAs", "space_group": "P-4m2", "property": "core-level shift in X-ray photoemission", "of": {"line": "Sb 3d", "reference": "antimony, in space group 166"}, "method": {"name": "r²SCAN without spin–orbit coupling, with a core electron taken out of one atom in a supercell of 32 atoms, and the valence electrons relaxed (ΔSCF). Our own script subtracts the reference crystal's result", "program": "VASP 6.6.1, with our DFT code and pydefect 0.10.1 for a charged supercell's images", "known_error": "In our tests on 31 lines of mostly covalent crystals with a gap and no oxygen or halogen, it missed the measured shifts by 0.3 eV on average, usually too high, and by about 0.9 in diamond, AlN and ZnS, while in ionic oxides most shifts were about 1 eV too high."}, "notes": ["The hole leaves the supercell charged. The screening part includes a correction of +0.16 eV for its periodic images, with the electrons' permittivity of 14.2 to 14.4 that our DFT code gives in r²SCAN.", "Counted from the valence band's top, as the known error's measurements of such crystals are too, a shift tells as much of that top as of the atom's charge. Counted from the Fermi level, as most spectra are, the line would lie higher by up to that top's real distance from the conduction band. The top is r²SCAN's, whose error differs between kinds of state, so a small shift between two crystals with unlike tops may be the functional's.", "If the valence band's top is mainly of the p states of Sb, spin–orbit coupling would raise it, and the shift with it, by tenths of an eV.", "A positive shift is a higher binding energy than the reference's. The initial-state part is from the level's depth in the ground state, and the screening part is positive where the hole is screened less well than in the reference. Satellites, vibrations and surfaces are left out.", "The level's depth is from the crystal's own cell, and the screening part from two runs of the supercell with the same settings, with the hole and without. There the hole's atom is a species of its own, and the others may have softer PAW files.", "The reference was calculated at its measured structure.", "The remaining notes are on the crystal's structure and ground state.", "The ground state's two gaps alone don't show whether spin–orbit coupling has inverted the bands.", "With spin–orbit coupling a gap in r²SCAN+rVV10 is usually too narrow, unless the bands are inverted, so it needn't be nearer the real one than the gap without."], "caution": "The crystal's structure or ground state is in some doubt; see the notes after the results.", "values": {"binding_energy_from_the_valence_band_top_eV": 527.64, "binding_energy_shift_eV": -0.56, "initial_state_part_eV": -0.97, "screening_part_eV": 0.41, "counted_from": "the valence band's top", "reference_counted_from": "the Fermi level"}, "structure": {"cell": {"a": 4.157, "c": 5.88}, "sites": [["Ga", "2g", 0, 0.5, 0.2672], ["Sb", "1a", 0, 0, 0], ["As", "1c", 0.5, 0.5, 0.5]], "relaxed_in": "r²SCAN+rVV10", "starting_structure": "an ordered model of a disordered alloy, made by putting other elements into a structure from the Materials Project or the Crystallography Open Database and relaxing it with the learned potential PET-OMat"}, "ground_state": {"method": "r²SCAN+rVV10", "program": "our DFT code", "energy_above_hull_meV_per_atom": 35, "magnetic_order": "none"}, "notes_on_the_results": {"notes": ["The remaining notes are on the crystal's structure and ground state.", "In r²SCAN+rVV10, a gap as narrow as this crystal's is often half the real one, or less."]}, "run_times": {"this_property": ["Our DFT code, r²SCAN DFPT permittivity and Born charges with their ground state (4 atoms, 294 k-points, 2,816-point k-mesh for the density and further k-points of its own for the field's response): 2.5 min on 4 vCPUs (AMD EPYC).", "pydefect, image-charge correction: 2 s on 4 vCPUs (AMD EPYC).", "Its runs, timed or not, include those on its reference."]}}